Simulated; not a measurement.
{"formula": "Rb3YSc2Se6", "space_group": "C2/m", "property": "orbital make-up of the electronic states", "method": {"name": "r²SCAN+rVV10, with Löwdin's projections of the states", "program": "our DFT code", "known_error": "In our tests on 61 crystals, our DFT code and VASP agreed within 0.05 eV on a centre and 1 point on a share nine times in ten, but another choice of orbitals often changes a share by 10 to 60% of itself, and typically moves a centre by 0.1 eV, or by 0.3 for an early metal's d and 0.7 for a metal's p."}, "notes": ["Our DFT code projects the states on free atoms' orbitals, made orthogonal by Löwdin's method, and our own script averages over energy, so counts and shares are approximate.", "A shell's centre is the mean energy of the middle 80% of its filled states, over all its element's atoms, and its marks are the means around their 10% and 90% points. Its count includes its share of the bonds, so a formally empty shell has one too.", "Energies are from the valence-band top, and states are counted down to −17 eV. A shell may have gaps between its marks, so its centre is a mean and needn't be a level. Weight in a distant band can pull a mark far out, and the centre too.", "The shares of the highest filled and the lowest empty state are means over any states that are degenerate with them. Those within 0.3 eV can differ, since a flatter band nearby can outweigh that state.", "The rest of the states lies in shells that aren't named, such as most elements' outer s, or in no orbital, as between the atoms. Most metals' empty p shells aren't projected on, so their neighbours' counts and shares take in part of that weight.", "The d shells of Y and Sc are wide enough to take in part of the neighbours' states, so their weight in the filled states can be too high.", "These states are calculated without spin–orbit coupling, which would split Rb 4p and Se 4p.", "The remaining notes are on the crystal's structure and ground state.", "The gap in r²SCAN+rVV10 is typically 20 to 30% too narrow, by our tests."], "values": {"filled_shells": {"Rb 4p": {"electrons_per_atom": 6.0, "centre_eV": -10.81, "lower_mark_eV": -11.4, "upper_mark_eV": -10.6}, "Y 4d": {"electrons_per_atom": 1.8, "centre_eV": null, "lower_mark_eV": null, "upper_mark_eV": -1.2}, "Sc 3d": {"electrons_per_atom": 1.6, "centre_eV": null, "lower_mark_eV": null, "upper_mark_eV": -1.2}, "Se 4p": {"electrons_per_atom": 4.9, "centre_eV": -1.77, "lower_mark_eV": -3.0, "upper_mark_eV": -0.7}}, "shares_within_0.3_eV_of_the_valence_band_top_percent": {"Se 4p": 95, "Sc 3d": 2, "Y 4d": 1, "the rest": 2}, "shares_within_0.3_eV_of_the_conduction_band_bottom_percent": {"Sc 3d": 62, "Y 4d": 17, "Se 4p": 6, "the rest": 14}, "shares_of_the_highest_filled_state_percent": {"Se 4p": 99, "the rest": 1}, "shares_of_the_lowest_empty_state_percent": {"Sc 3d": 58, "Y 4d": 19, "Se 4p": 5, "the rest": 18}}, "structure": {"cell": {"a": 7.042, "b": 12.2, "c": 8.206, "beta": 106.64}, "sites": [["Rb", "2a", 0, 0, 0], ["Rb", "4g", 0, 0.3366, 0], ["Y", "2d", 0, 0.5, 0.5], ["Sc", "4h", 0, 0.167, 0.5], ["Se", "4i", 0.218, 0, 0.6901], ["Se", "8j", 0.2366, 0.3273, 0.6915]], "relaxed_in": "r²SCAN+rVV10", "starting_structure": "a calculated one from the Alexandria database"}, "ground_state": {"method": "r²SCAN+rVV10", "program": "our DFT code", "energy_above_hull_meV_per_atom": 6, "magnetic_order": "none"}, "notes_on_the_results": {"notes": ["Part of Y 4d lies far down, among the s bands, which pull its lower mark down to −11.4 eV, and can pull its centre too, which comes out at −2.92 eV, so neither is given as a value.", "Part of Sc 3d lies far down, among the s bands, which pull its lower mark down to −7.5 eV, and can pull its centre too, which comes out at −2.00 eV, so neither is given as a value.", "The highest energy at which Rb 4p holds most of the states is −10.33 eV, and the next band begins 6.70 eV above that."]}, "run_times": {"this_property": ["Our DFT code, r²SCAN+rVV10 single point with density of states (12 atoms, 100 k-points, 700-point k-mesh for the density of states): 53 s on 16 vCPUs (Intel Xeon)."]}}